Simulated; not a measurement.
{"formula": "Zr2Au3Zn5", "space_group": "Cmc2_1", "property": "electric field gradients and quadrupole couplings", "method": {"name": "r²SCAN", "program": "dft", "known_error": "These runs use the DFT code's usual PAW data, as the ground state did."}, "notes": ["The gradients are for atoms at rest. Vzz is the tensor's principal value of largest size. A coupling is the size of eQVzz/h, for the isotope's tabulated quadrupole moment Q (Stone, IAEA, INDC(NDS)-0833, 2021). A site's number counts its element's sites in the structure's order.", "Spin–orbit coupling is left out, which can move the gradients at and beside Au. In our tests it moved some heavy elements' by next to nothing, and Bi's in Bi₂Se₃ by over half.", "The gradients are those of the magnetic state, whose order, uneven filling of the orbitals or slight distortion can give a site a gradient or an asymmetry that the structure's symmetry forbids. Where it makes a site's atoms differ, the largest is given. An NQR line leaves out the hyperfine field of that order, which would split it."], "caution": "Some of these results are doubtful; see the notes after them.", "values": {"sites": {"Zr1": {"Vzz_1e21_V_per_m2": -8.26, "asymmetry": 0.22, "isotope": "91Zr", "quadrupole_coupling_size_MHz": 35.2, "highest_NQR_line_MHz": 10.4}, "Zr2": {"Vzz_1e21_V_per_m2": -4.43, "asymmetry": 0.62, "isotope": "91Zr", "quadrupole_coupling_size_MHz": 18.9, "highest_NQR_line_MHz": 5.32}, "Au1": {"Vzz_1e21_V_per_m2": 28.6, "asymmetry": 0.45, "Vzz_axis": "towards a neighbouring Zn", "isotope": "197Au", "quadrupole_coupling_size_MHz": 378, "highest_NQR_line_MHz": 195}, "Au2": {"Vzz_1e21_V_per_m2": 8.29, "asymmetry": 0.24, "Vzz_axis": "at 34° to its shortest bond (to Zn)", "isotope": "197Au", "quadrupole_coupling_size_MHz": 110, "highest_NQR_line_MHz": 55.4}, "Au3": {"Vzz_1e21_V_per_m2": 19.8, "asymmetry": 0.47, "Vzz_axis": "along c (towards a neighbouring Zn)", "isotope": "197Au", "quadrupole_coupling_size_MHz": 261, "highest_NQR_line_MHz": 135}, "Zn1": {"Vzz_1e21_V_per_m2": 7.83, "asymmetry": 0.28, "isotope": "67Zn", "quadrupole_coupling_size_MHz": 23.1, "highest_NQR_line_MHz": 6.82}, "Zn2": {"Vzz_1e21_V_per_m2": -2.62, "asymmetry": 0.32, "isotope": "67Zn", "quadrupole_coupling_size_MHz": 7.72, "highest_NQR_line_MHz": 2.27}, "Zn3": {"Vzz_1e21_V_per_m2": 2.36, "asymmetry": 0.85, "isotope": "67Zn", "quadrupole_coupling_size_MHz": 6.96, "highest_NQR_line_MHz": 1.89}, "Zn4": {"Vzz_1e21_V_per_m2": 5.08, "asymmetry": 0.61, "isotope": "67Zn", "quadrupole_coupling_size_MHz": 15.0, "highest_NQR_line_MHz": 4.23}, "Zn5": {"Vzz_1e21_V_per_m2": 5.22, "asymmetry": 0.58, "isotope": "67Zn", "quadrupole_coupling_size_MHz": 15.4, "highest_NQR_line_MHz": 4.37}}}, "structure": {"cell": {"a": 4.327, "b": 24.676, "c": 6.405}, "sites": [["Zr", "4a", 0, 0.0096, 0.0094], ["Zr", "4a", 0, 0.3266, 0], ["Au", "4a", 0, 0.105, 0.2888], ["Au", "4a", 0, 0.2721, 0.4875], ["Au", "4a", 0, 0.4481, 0.2216], ["Zn", "4a", 0, 0.1072, 0.7042], ["Zn", "4a", 0, 0.2047, 0.1914], ["Zn", "4a", 0, 0.2052, 0.7869], ["Zn", "4a", 0, 0.3755, 0.5173], ["Zn", "4a", 0, 0.4494, 0.8043]], "relaxed_in": "r²SCAN", "starting_structure": "a calculated one from the Alexandria database"}, "ground_state": {"method": "r²SCAN", "program": "dft", "energy_above_hull_meV_per_atom": 28, "magnetic_order": "ferromagnetic", "kind_of_order_is_decided_in_this_method": false}, "notes_on_the_results": {"notes": ["By Löwdin's projections in the DFT code, Au1's d orbitals hold 9.67 electrons, and dxy + dx²−y² − (dxz + dyz)/2 − dz² is −0.05, with z along the axis of Vzz; Au2's d orbitals hold 9.72 electrons, and dxy + dx²−y² − (dxz + dyz)/2 − dz² is −0.01, with z along the axis of Vzz; Au3's d orbitals hold 9.63 electrons, and dxy + dx²−y² − (dxz + dyz)/2 − dz² is −0.02, with z along the axis of Vzz. These counts move charge from anions to cations, so they compare only between sites with like neighbours, and to about 0.03 electron. A positive imbalance makes Vzz more positive, but uneven p orbitals, which aren't counted, often outweigh it.", "The gradient at Au1, Au2 and Au3 is less sure than the known error says. Those of linear gold(I) were 11 to 38% too small, and those of square-planar gold(III) up to 1.9 mm/s off, most of all where the measured one is near zero.", "At Zr1, Zr2, Zn1, Zn2, Zn3, Zn4 and Zn5, a coarser mesh of k-points may change the gradient by up to a quarter, or by 0.04 × 10²¹ V/m² where it is small.", "Where the asymmetry is near 1, Vzz's sign and axis say little.", "The remaining notes are on the crystal's structure and ground state.", "The magnetic order is undecided, since the lowest states are too close to rank with confidence. DFT often gives a metal weak moments that the real one lacks, so this one's may not be real."]}, "run_times": {"this_property": ["r²SCAN single point with electric field gradients (20 atoms, 560 k-points, spin-polarised): 8.2 min on 16 vCPUs (Intel Xeon).", "r²SCAN single point with electric field gradients on a coarser k-mesh as a check (20 atoms, 336 k-points, spin-polarised): 1.8 min on 16 vCPUs (Intel Xeon).", "r²SCAN single point (20 atoms, 336 k-points, spin-polarised): 3.8 min on 16 vCPUs (Intel Xeon).", "Together these used 3.7 vCPU-hours."]}}